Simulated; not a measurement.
{"formula": "CuBe2GaS4", "space_group": "I-42m", "property": "Seebeck coefficient against doping and temperature", "of": {"carriers": "holes"}, "method": {"name": "Boltzmann equation at a constant relaxation time, on r²SCAN's bands with spin–orbit coupling", "program": "The DFT code and BoltzTraP2 26.3.1"}, "notes": ["BoltzTraP2 interpolated the bands from 217 k-points that symmetry leaves distinct, and misses further points near the edges by about 1 meV.", "Each mass is that of one parabolic band with as many holes and the same conductivity or Seebeck coefficient.", "The values without an axis are for grains of all orientations side by side.", "While one sign of carrier conducts, the coefficient depends on how the relaxation time changes with energy, and not on its length. The second set of values has scattering in proportion to the density of states, which in doped crystals missed measurements by more, nearly always falling short, and sometimes had the wrong sign.", "Doping only moves the Fermi level in the static crystal's bands, which is crude at 10²¹ per cm³. Phonon drag and polarons are left out, and whether the crystal can be so doped or so heated isn't calculated.", "The remaining notes are on the crystal's structure and ground state.", "r²SCAN puts Cu's and Ag's filled d levels too high, so such a compound's gap is typically 0.6 to 1.1 eV too narrow, and can close."], "caution": "Some of these results are doubtful; see the notes after them.", "values": {"net_doping_per_cm3": [1e+18, 1e+19, 1e+20, 1e+21], "seebeck_coefficient_microvolt_per_K": {"300 K": [612, 415, 228, 97], "600 K": [734, 536, 341, 168], "900 K": [795, 596, 399, 211]}, "seebeck_coefficient_with_scattering_by_density_of_states_microvolt_per_K": {"300 K": [522, 327, 149, 20], "600 K": [637, 439, 245, 79], "900 K": [706, 508, 312, 130]}, "seebeck_coefficient_by_axis_microvolt_per_K": {"a": {"300 K": [620, 422, 234, 102], "600 K": [742, 544, 349, 174], "900 K": [800, 602, 405, 215]}, "c": {"300 K": [596, 399, 212, 80], "600 K": [711, 513, 319, 149], "900 K": [776, 577, 380, 194]}}, "conductivity_over_relaxation_time_1e18_per_ohm_m_s": {"300 K": [0.027, 0.27, 2.6, 20], "600 K": [0.02, 0.2, 2.0, 17], "900 K": [0.015, 0.15, 1.5, 14]}, "conductivity_over_relaxation_time_by_axis_1e18_per_ohm_m_s": {"a": {"300 K": [0.028, 0.28, 2.7, 23], "600 K": [0.022, 0.22, 2.2, 20], "900 K": [0.018, 0.18, 1.7, 16]}, "c": {"300 K": [0.025, 0.25, 2.3, 15], "600 K": [0.016, 0.16, 1.5, 12], "900 K": [0.011, 0.11, 1.1, 9.2]}}, "fermi_level_below_the_valence_band_top_eV": {"300 K": [-0.11, -0.05, 0.02, 0.12], "600 K": [-0.3, -0.18, -0.06, 0.09], "900 K": [-0.52, -0.34, -0.16, 0.03]}, "conductivity_mass_in_electron_masses": {"300 K": [1.0, 1.1, 1.1, 1.4], "600 K": [1.4, 1.4, 1.4, 1.7], "900 K": [1.8, 1.8, 1.9, 2.0]}, "seebeck_mass_in_electron_masses": {"300 K": [2.5, 2.5, 2.6, 3.5], "600 K": [3.2, 3.2, 3.3, 3.6], "900 K": [3.4, 3.4, 3.4, 3.5]}, "highest_power_factor_over_relaxation_time_1e10_W_per_m_K2_s": {"300 K": 19, "600 K": 48, "900 K": 61}, "doping_at_that_power_factor_per_cm3": {"300 K": 1e+21, "600 K": 1e+21, "900 K": 1e+21}, "seebeck_coefficient_at_that_power_factor_microvolt_per_K": {"300 K": 97, "600 K": 168, "900 K": 211}, "with_a_coefficient_of_at_least_100_microvolt_per_K": {"highest_power_factor_over_relaxation_time_1e10_W_per_m_K2_s": {"300 K": 19}, "doping_at_that_power_factor_per_cm3": {"300 K": 9e+20}, "seebeck_coefficient_at_that_power_factor_microvolt_per_K": {"300 K": 101}}, "gap_of_these_bands_eV": 2.47}, "structure": {"cell": {"a": 5.076, "c": 10.202}, "sites": [["Cu", "2a", 0, 0, 0], ["Be", "4d", 0, 0.5, 0.25], ["Ga", "2b", 0, 0, 0.5], ["S", "8i", 0.2495, 0.2495, 0.1363]], "relaxed_in": "r²SCAN", "starting_structure": "a calculated one, made by putting other elements into a structure from the Materials Project or the Crystallography Open Database and relaxing it with the learned potential PET-OMat"}, "ground_state": {"method": "r²SCAN", "program": "dft", "energy_above_hull_meV_per_atom": 27, "magnetic_order": "none"}, "notes_on_the_results": {"notes": ["The bands have a gap of 2.47 eV, against a gap of 2.48 eV without spin–orbit coupling.", "Within 0.3 eV of their top, the valence bands have maxima at Γ (one valley), at Γ (one valley, 0.02 eV lower) and at the zone-boundary point k = (0.5, 0.5, 0) (2 valleys, 0.23 eV lower). Here k is in the reciprocal axes of the conventional cell. Valleys with a barrier of under 15 meV between them count as one.", "The highest power factor is sought among the dopings of 10¹⁷ to 10²¹ per cm³ that give the coefficient the carriers' own sign, and leave the Fermi level within 0.5 eV of the gap. At 300, 600 and 900 K it is still rising at one of those limits. At 300 K its coefficient is under 100 μV/K in size, so the carriers' own conduction of heat would leave a poor thermoelectric."], "on_the_method": {"known_error": "In our only tests with gaps over 1 eV in r²SCAN, on three oxides and TiCoSb, whose gaps reach 2.2 eV, it fell short of all 14 measured coefficients, typically by a third."}}, "run_times": {"this_property": ["r²SCAN+SOC single point with band energies, 3 runs (8 atoms, 75 k-points): from 10 s (bands at 38 k-points) to 23 s (bands at 133 k-points) on 16 vCPUs (AMD EPYC), summing to 52 s.", "BoltzTraP2, band interpolation and Boltzmann transport (8 atoms, 16 bands, 217 irreducible k-points): 9 s on 4 vCPUs (Intel Xeon).", "BoltzTraP2, band interpolation and search for valleys (8 atoms, 16 bands, 217 irreducible k-points): 3 s on 4 vCPUs (Intel Xeon).", "Together these used 15 vCPU-minutes."]}}